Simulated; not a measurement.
{"formula": "LaBi3O4I4", "space_group": "Amm2", "property": "refractive index and optical absorption", "method": {"name": "r²SCAN with spin–orbit coupling, by independent particles, with the shift that would give HSE06's gap without the coupling, and without excitons, local fields or phonons", "program": "dft", "known_error": "In our tests it missed 15 measured gaps of compounds of Tl, Pb or Bi by 0.4 eV on average, mostly too low, and eight refractive indices were 4% too high."}, "notes": ["Each transition is smeared by 0.1 eV, which limits how well an onset is placed.", "Local fields would lower the index and the absorption most for light polarised perpendicular to its layers. In our tests on four layered semiconductors, that index less the one within the layers was 0.2 to 0.6 too high, so a large birefringence may be half the real one, and a small one many times too small or of the wrong sign. r²SCAN misplaces the f levels of La, so the transitions from or to them are unreliable.", "The remaining notes are on the crystal's structure and ground state.", "Without spin–orbit coupling, a wide gap in r²SCAN+rVV10 of an oxide of Bi is typically within about 10% of the measured edge of absorption.", "With spin–orbit coupling a gap in r²SCAN+rVV10 is usually too narrow, so it needn't be nearer the real one than the gap without."], "caution": "Some of these results are doubtful; see the notes after them.", "values": {"refractive_index_at_long_wavelengths": 2.6, "electronic_permittivity": 6.78, "refractive_index_at_589_nm": 2.96, "refractive_index_at_589_nm_by_polarisation": {"along a": 3.08, "along b": 3.07, "along c": 2.7}, "birefringence_at_long_wavelengths": 0.233, "birefringence_at_589_nm": 0.382, "abbe_number": null, "onset_of_direct_absorption_at_1_per_μm_eV": 2.1, "onset_above_band_gap_eV": 0.14, "onset_of_direct_absorption_at_10_per_μm_eV": 2.83, "direct_absorption_at_589_nm_per_μm": 1.1, "efficiency_of_an_ideal_solar_cell_0.5_μm_thick_by_direct_absorption_percent": 19.7}, "structure": {"cell": {"a": 4.035, "b": 8.05, "c": 18.473}, "sites": [["La", "2a", 0, 0, 0], ["Bi", "2a", 0, 0, 0.4934], ["Bi", "4e", 0.5, 0.2505, 0.3654], ["O", "2b", 0.5, 0, 0.431], ["O", "2b", 0.5, 0, 0.9304], ["O", "4d", 0, 0.2418, 0.4301], ["I", "2a", 0, 0, 0.2657], ["I", "2a", 0, 0, 0.7665], ["I", "4e", 0.5, 0.2491, 0.098]], "relaxed_in": "r²SCAN+rVV10", "starting_structure": "a calculated one, made by putting other elements into a structure from the Materials Project or the Crystallography Open Database and relaxing it with the learned potential PET-OMat"}, "ground_state": {"method": "r²SCAN+rVV10", "program": "dft", "energy_above_hull_meV_per_atom": 5, "magnetic_order": "none"}, "notes_on_the_results": {"notes": ["Every transition is moved up by 0.40 eV, which without the coupling would make the least direct gap 2.48 eV, as in HSE06. The coupling narrows r²SCAN's least direct gap by 0.52 eV, to 1.56 eV, which the shift makes 1.96 eV. It narrows r²SCAN's band gap by 0.52 eV, and the same change turns the 2.47 eV in HSE06 into 1.95 eV.", "The absorption at 589 nm is rough: near that height above the edge, a sum on this k-mesh without the coupling can give over three times the converged absorption. The absorption that is given below without the coupling is the converged one.", "Some polarisation reaches 1 per μm at 2.06 eV, and at 2.27 eV all of them do, a spread of 0.21 eV. By axis, it is first reached at 2.07 eV along a, 2.06 eV along b and 2.27 eV along c.", "Up to 9 eV, the mean ε₂, smoothed by 0.1 eV, has peaks of 6.6 at 3.7 eV and 7.8 at 5.7 eV.", "Light of 589 nm lies above the direct gap, so the index there is the real part of a complex one, which we haven't tested and which can change fast with the wavelength. The mean index rises by 0.2641 from 656 to 486 nm, for an Abbe number of 7.4, which doesn't count, since the crystal absorbs at or near those wavelengths.", "Sunlight (AM1.5G) offers 15.7 mA/cm² above the band gap of 1.95 eV, of which a film 500 nm thick on a mirror, with no reflection at its front, absorbs 13.0. With only the radiative loss of a perfect absorber with that gap, a film's efficiency would be 19.7%.", "Without the coupling, by the same functional and shift, absorption would reach 1 per μm at 2.80 eV, which is 0.33 eV above its band gap of 2.47 eV; the spread between polarisations would be 0.10 eV; the index at 589 nm would be 2.67; a film's efficiency would be 6.6%."]}, "run_times": {"this_property": ["r²SCAN single point, 2 runs (12 atoms): 12 s (32 k-points) and 25 s (120 k-points) on 4 vCPUs (Intel Xeon).", "r²SCAN single point with band energies, 2 runs (12 atoms, 32 k-points): 20 s (bands at 19 k-points) and 33 s (bands at 54 k-points) on 4 vCPUs (Intel Xeon).", "HSE06 single point with band energies (12 atoms, 32 k-points, bands at 2 k-points): 27 s on 16 vCPUs (Intel Xeon).", "r²SCAN+SOC single point with band energies (12 atoms, 32 k-points, with a search for the band edges over many further k-points): 36 s on 16 vCPUs (Intel Xeon).", "r²SCAN+SOC single point with independent-particle optics (12 atoms, 64 k-points, 1,728-point k-mesh for the optics, 282 bands): 16 min on 16 vCPUs (AMD EPYC).", "r²SCAN single point with independent-particle optics (12 atoms, 64 k-points, 1,728-point k-mesh for the optics, 141 bands): 3.1 min on 16 vCPUs (Intel Xeon).", "r²SCAN single point with independent-particle optics (12 atoms, 60 k-points, 141 bands, k·p interpolation between the k-points): 2.1 min on 4 vCPUs (AMD EPYC).", "Together these used 5.7 vCPU-hours."]}}